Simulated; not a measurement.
{"formula": "Y4BTe3", "space_group": "Cmmm", "property": "electric field gradients and quadrupole couplings", "method": {"name": "r²SCAN+rVV10", "program": "dft", "known_error": "In our tests on 74 crystals, 83 quadrupole couplings of various elements lay typically 10% from the measured ones, and within 25% four times in five, though small ones can be far off."}, "notes": ["The gradients are for atoms at rest. Vzz is the tensor's principal value of largest size. A coupling is the size of eQVzz/h, for the isotope's tabulated quadrupole moment Q (Stone, IAEA, INDC(NDS)-0833, 2021). A site's number counts its element's sites in the structure's order.", "Spin–orbit coupling is left out, which can move the gradients at and beside Te. In our tests it moved some heavy elements' by next to nothing, and Bi's in Bi₂Se₃ by over half."], "caution": "Some of these results are doubtful; see the notes after them.", "values": {"sites": {"Y1": {"Vzz_1e21_V_per_m2": 4.14, "asymmetry": 0.32}, "Y2": {"Vzz_1e21_V_per_m2": -4.11, "asymmetry": 0.18}, "B": {"Vzz_1e21_V_per_m2": -0.1, "asymmetry": 0.74, "Vzz_axis": "along b (towards a neighbouring Y)", "isotope": "11B", "quadrupole_coupling_size_MHz": 0.1, "highest_NQR_line_MHz": 0.055}, "Te1": {"Vzz_1e21_V_per_m2": -8.19, "asymmetry": 0.8}, "Te2": {"Vzz_1e21_V_per_m2": -4.94, "asymmetry": 0.8}}}, "structure": {"cell": {"a": 8.624, "b": 12.046, "c": 4.138}, "sites": [["Y", "4g", 0.2924, 0, 0], ["Y", "4j", 0, 0.2832, 0.5], ["B", "2c", 0.5, 0, 0.5], ["Te", "2d", 0, 0, 0.5], ["Te", "4e", 0.25, 0.25, 0]], "relaxed_in": "r²SCAN+rVV10", "starting_structure": "a calculated one from the Alexandria database"}, "ground_state": {"method": "r²SCAN+rVV10", "program": "dft", "energy_above_hull_meV_per_atom": 43, "magnetic_order": "none"}, "notes_on_the_results": {"notes": ["At B, a coarser mesh of k-points changes the gradient by 11%.", "By Löwdin's projections, B's p orbital along the axis of Vzz holds 0.95 electrons, and the two across it 0.94 each on average. These counts move charge from anions to cations, so they compare only between sites with like neighbours, and to about 0.03 electron. In our tests an imbalance of under 0.2 electron followed the gradient poorly.", "At Y1, Y2, Te1 and Te2, a coarser mesh of k-points may change the gradient by up to a quarter, or by 0.04 × 10²¹ V/m² where it is small.", "Where the asymmetry is near 1, Vzz's sign and axis say little."]}, "run_times": {"this_property": ["r²SCAN+rVV10 single point with electric field gradients, 2 runs (8 atoms): 13 s (936 k-points) and 18 s (1,920 k-points) on 16 vCPUs (AMD EPYC).", "r²SCAN+rVV10 single point (8 atoms, 384 k-points): 40 s on 4 vCPUs (AMD EPYC).", "Together these used 11 vCPU-minutes."]}}